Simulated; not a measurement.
{"formula": "AcPtGeO6", "space_group": "P312", "property": "electric field gradients and quadrupole couplings", "method": {"name": "r²SCAN", "program": "dft", "known_error": "In our tests on 74 crystals, none a known magnet or with a U, 83 quadrupole couplings lay typically 10% from the measured ones, but small ones can be far off, and in four salts with nearly degenerate d orbitals Fe's Mössbauer splittings were mostly 1.6 to 3 times too large."}, "notes": ["The gradients are for atoms at rest. Vzz is the tensor's principal value of largest size. A coupling is the size of eQVzz/h, for the isotope's tabulated quadrupole moment Q (Stone, IAEA, INDC(NDS)-0833, 2021).", "Spin–orbit coupling is left out, which can move the gradients at and beside Pt. In our tests it moved some heavy elements' by next to nothing, and Bi's in Bi₂Se₃ by over half.", "We haven't compared a gradient at Ac with measurement, so the known error doesn't cover it.", "The remaining notes are on the crystal's structure and ground state.", "Without a U, r²SCAN can turn an insulating oxide or halide with moments into a metal.", "The magnetic orders were compared without spin–orbit coupling, which is strong on Pt, and can change which is lowest.", "r²SCAN can give a metal moments that are too large, or that the real one lacks, and can choose the wrong order."], "caution": "Some of these results are doubtful; see the notes after them.", "values": {"sites": {"Pt": {"Vzz_1e21_V_per_m2": null}, "Ac": {"Vzz_1e21_V_per_m2": -34.0, "asymmetry": 0.19}, "Ge": {"Vzz_1e21_V_per_m2": 3.71, "asymmetry": 0.24, "isotope": "73Ge", "quadrupole_coupling_size_MHz": 17.6, "highest_NQR_line_MHz": 2.91}, "O": {"Vzz_1e21_V_per_m2": 10.2, "asymmetry": 0.94, "isotope": "17O", "quadrupole_coupling_size_MHz": 6.34, "highest_NQR_line_MHz": 1.7}}}, "structure": {"cell": {"a": 5.137, "c": 5.398}, "sites": [["Pt", "1a", 0, 0, 0], ["Ac", "1d", "1/3", "2/3", 0.5], ["Ge", "1e", "2/3", "1/3", 0], ["O", "6l", 0.3445, 0.0488, 0.8008]], "relaxed_in": "r²SCAN", "starting_structure": "a calculated one from the Alexandria database"}, "ground_state": {"method": "r²SCAN", "program": "dft", "energy_above_hull_meV_per_atom": 59, "magnetic_order": "ferromagnetic", "kind_of_order_is_decided_in_this_method": false}, "notes_on_the_results": {"notes": ["In 10²¹ V/m², Vzz comes out as −20.1 (asymmetry 0.38) at Pt. That isn't given as a value, since it's what is left of large parts that cancel, on which our codes have disagreed.", "By Löwdin's projections, O's p orbital along the axis of Vzz holds 1.49 electrons, and the two across it 1.72 each on average. These counts move charge from anions to cations, so they compare only between sites with like neighbours, and to about 0.03 electron. In our tests such counts followed large changes of a gradient, but not always those of about 10%.", "At Ac and Ge, a coarser mesh of k-points may change the gradient by up to a quarter, or by 0.04 × 10²¹ V/m² where it is small.", "The gradients are those of the magnetic state, whose order, uneven filling of the orbitals or slight distortion can give a site a gradient or an asymmetry that the structure's symmetry forbids. Where it makes a site's atoms differ, the largest is given. Vzz runs from +8.5 to +10.2 at O. An NQR line leaves out the hyperfine field of that order, which would split it.", "Where the asymmetry is near 1, Vzz's sign and axis say little.", "The remaining notes are on the crystal's structure and ground state.", "The magnetic order is undecided, since the lowest states are too close to rank with confidence.", "A distortion to a lower symmetry strains the crystal by up to 1.4% and shifts atoms by up to 0.04 Å, which is averaged out in the structure that is given."]}, "run_times": {"this_property": ["r²SCAN single point with electric field gradients, 2 runs (9 atoms, spin-polarised): 2.1 min (1,536 k-points) and 2.9 min (3,328 k-points) on 16 vCPUs (Intel Xeon).", "r²SCAN single point (9 atoms, 720 k-points, spin-polarised): 66 s on 16 vCPUs (Intel Xeon).", "Together these used 99 vCPU-minutes."]}}